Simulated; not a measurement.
{"formula": "Zr3Ni4As4", "space_group": "I-42m", "property": "electric field gradients and quadrupole couplings", "method": {"name": "r²SCAN", "program": "our DFT code", "known_error": "In our tests on 74 crystals, 83 quadrupole couplings of various elements lay typically 10% from the measured ones, and within 25% four times in five, though small ones can be far off."}, "notes": ["The gradients are for atoms at rest. Vzz is the tensor's principal value of largest size. A coupling is the size of eQVzz/h, for the isotope's tabulated quadrupole moment Q (Stone, IAEA, INDC(NDS)-0833, 2021). A site's number counts its element's sites in the structure's order.", "The gradient at Ni is less sure than the known error says. In our repeats of gradients over 0.3 × 10²¹ V/m² that passed our other checks, our DFT code's and VASP's sizes differed by over a quarter at 17 of 48 sites of Ni and 12 of 44 of Ir, against 4% of all others."], "caution": "The crystal's structure or ground state is in some doubt; see the notes after the results.", "structure": {"cell": {"a": 5.784, "c": 11.452}, "sites": [["Zr", "2a", 0, 0, 0], ["Zr", "4d", 0, 0.5, 0.25], ["Ni", "8i", 0.2493, 0.2493, 0.3751], ["As", "4c", 0, 0.5, 0], ["As", "4e", 0, 0, 0.2567]], "relaxed_in": "r²SCAN", "starting_structure": "a calculated one from the Open Quantum Materials Database"}, "values": {"sites": {"Zr1": {"Vzz_1e21_V_per_m2": -0.23, "asymmetry": 0.0, "isotope": "91Zr", "quadrupole_coupling_size_MHz": 1.0, "highest_NQR_line_MHz": 0.3}, "Zr2": {"Vzz_1e21_V_per_m2": -1.51, "asymmetry": 0.0, "isotope": "91Zr", "quadrupole_coupling_size_MHz": 6.41, "highest_NQR_line_MHz": 1.92}, "Ni": {"Vzz_1e21_V_per_m2": -2.37, "asymmetry": 0.33, "isotope": "61Ni", "quadrupole_coupling_size_MHz": 9.28, "highest_NQR_line_MHz": 4.72}, "As1": {"Vzz_1e21_V_per_m2": 2.83, "asymmetry": 0.38, "Vzz_axis": "at right angles to c", "isotope": "75As", "quadrupole_coupling_size_MHz": 21.3, "highest_NQR_line_MHz": 10.9}, "As2": {"Vzz_1e21_V_per_m2": -6.0, "asymmetry": 0.38, "Vzz_axis": "at right angles to c", "isotope": "75As", "quadrupole_coupling_size_MHz": 45.1, "highest_NQR_line_MHz": 23.1}}}, "ground_state": {"method": "r²SCAN", "program": "our DFT code", "energy_above_hull_meV_per_atom": 73, "magnetic_order": "none"}, "notes_on_the_results": {"notes": ["By Löwdin's projections, As1's p orbital along the axis of Vzz holds 1.34 electrons, and the two across it 1.32 each on average; As2's p orbital along the axis of Vzz holds 1.35 electrons, and the two across it 1.29 each on average. These counts move charge from anions to cations, so they compare only between sites with like neighbours, and to about 0.03 electron. In our tests an imbalance of under 0.2 electron followed the gradient poorly.", "The remaining notes are on the crystal's structure and ground state.", "Another structure of this formula, one from OQMD in space group Pm, lies 33 meV per atom below the crystal.", "At its size, the gap in r²SCAN is typically 20 to 40% too narrow, by our tests, and can be under half the real one."]}, "run_times": {"this_property": ["Our DFT code, r²SCAN single point with electric field gradients (11 atoms, 200 k-points): 26 s on 4 vCPUs (AMD EPYC).", "Our DFT code, r²SCAN single point (11 atoms, 200 k-points): 32 s on 4 vCPUs (AMD EPYC).", "Together these used 3.9 vCPU-minutes."]}}